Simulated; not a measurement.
{"defect": "a dangling bond on Ga, backed by two As and one O", "passivant": "O", "place": "0.4 Å into the In₀.₅Ga₀.₅As from interface 1, the upper cation-terminated (001) face of In₀.₅Ga₀.₅As under Al₂O₃", "stack": "Al₂O₃ on cation-terminated In₀.₅Ga₀.₅As(001)", "series": ["one dangling bond's passivants (at H114, a dangling bond on Ga, backed by two As and one O) in a stack of Al₂O₃ on cation-terminated In₀.₅Ga₀.₅As(001), by the passivant"], "model": "The clean cell has 262 atoms and is 11.8 × 11.7 Å in the plane. It repeats 19 Å of In₀.₅Ga₀.₅As and 13 Å of amorphous Al₂O₃, with no vacuum. The cell is a periodic stack of 19 Å of In₀.₅Ga₀.₅As(001), at its own r²SCAN lattice in the plane, and 13 Å of amorphous Al₂O₃, of about 3.2 g/cm³. The alloy is ordered, with In and Ga in alternate planes that are normal to the interface. The channel's two faces have 19 In–O, 14 Ga–O and 2 Ga–H bonds. The film has just enough oxygen to close every shell. The learned potentials NEP89 and PET-MAD melted the film and cooled it over about 140 ps, with restraints that kept the faces' chosen bonds, the layers and a small dipole, and kept it from crystallising. It was chosen from several such quenches for a clean gap and a weak field in the channel, in r²SCAN. r²SCAN made and undid 12 defects in it, to let it settle, and relaxed its atoms and its period. A real interface has many local structures, and this is only one model. The disorder of so small a cell leaves a built-in field of about 0.5 V/nm in the film, in HSE06, which shifts its levels with depth.", "method": "Plane-wave PAW DFT in our DFT code, with waves that fade out about a cutoff of 510 eV and end at 561, the one k-point (¼, ¼, ¼) and 0.01 eV of Gaussian smearing. The meta-GGA r²SCAN and the screened hybrid HSE06 each relaxed all the atoms, at a fixed lattice. The learned potential PET-MAD, which knows no charge, relaxed 10 starts of the bare defect and 83 with the passivant, and proposed their forms. Rough neutral single points, and then the relaxed states' orbitals, suggested which charges could be stable with the Fermi level between about -1.6 and 2.5 eV on HSE06's scale below. No charge past ±4 was tried, nor past ±2 in a cell that differs from the clean one only by an O atom or an added H. r²SCAN relaxed the likeliest forms, and any that were built by rule, with the charge +1, 0 or −1 when bare and +1, 0 or −1 with the passivant. In each charge that the passivated one held, it also relaxed any new form among the lowest two that another learned potential found from those forms and 32 or more distortions. For the passivated defect that search had two rounds, whose starts and forms are counted together, repeats included. The second had more and other distortions, and handed up to twice as many forms to r²SCAN. HSE06 relaxed the lowest of them, and further starts. Each charge's lowest state was then solved again with a free spin and a search for lower electronic states. A charge counts only if it stays at the defect, and its periodic images are removed by this study's own solution of Komsa and Pasquarello's model for layered dielectrics. The single points are only of the charges that HSE06 holds. So small a cell can't show a shallow level. A layer's band edges are calculated apart, in the same functional on a k-mesh, and lined up by the potential at its inner atoms. They are the bulk material's, and lack a thin layer's confinement, though a monolayer's are those of the lone sheet. A crystal's have r²SCAN's shift from spin–orbit coupling, which nothing else has, and a glass's lie in the tails of its bands. No energy has vibrations or temperature.", "known_errors": "Against 10 measured activation energies of H₂'s reaction with dangling bonds and of the H's loss, with zero-point terms, HSE06 was 0.35 eV off on average (16% of their size). That missed our marks, but beat predicting no change between like cases. The others' mean misses were: HISS 0.36 eV (17%), r²SCAN 0.39 eV (18%). At the Si and Ge of a channel, its barriers counted from H₂ in the gas were on average 0.33 eV too low (21%), and its energies to free an H atom 0.48 eV too high (18%). Some of the measured barriers count from H₂ dissolved in the oxide, which could move that first error by 0.1 eV (6%) either way. Those are all in Si, SiGe, SiC or SiO₂, and no other material's, passivant's or step's energy was checked. r²SCAN's anharmonic X–H stretches were on average 2.6% from 12 measured ones, some of them on free surfaces. That failed our check, as it did no better between like cases than predicting no change. Against 10 measured levels of dangling bonds at Si and SiC under SiO₂, HSE06 was 0.58 eV off on average (28% of the gap). That failed our check, as it did no better between like cases than predicting no change. On Si its +1/0 levels were on average 0.31 eV too low (28%), and its 0/−1 levels 0.13 eV too high (12%). On SiC those of a C adatom over a second-layer C, which may not be the measured centre, were 2.01 eV too high (62%). Against 46 measured levels of main-group defects in bulk crystals, placed in the middle of such stacks' channels, HSE06 gave a value for 43, and was 0.13 eV off on average (7% of the gap). That missed our marks, but beat predicting no change between like cases. Against 24 measured levels of transition metals placed likewise, HSE06 was 0.18 eV off on average (13% of the gap). That passed our check. Against 9 measured levels in insulators, which are less surely assigned, HSE06 gave a value for 7, and was 0.54 eV off on average (8% of the insulator's calculated gap), mostly too low. That missed our marks, but beat predicting no change between like cases. Against 36 measured valence offsets at insulators, HSE06 was 0.73 eV off on average (36% of their size), mostly too low. That missed our marks, but beat predicting no change between like cases. HSE06's isotropic hyperfine couplings were a median of 22% from 9 measured ones. That missed our marks, but beat predicting no change between like cases. This stack's HSE06 barrier for holes from In₀.₅Ga₀.₅As into amorphous Al₂O₃, as a mean over its interfaces, is 0.50 eV (19%) under one laboratory's measurement. This stack's HSE06 barrier for electrons from the valence edge of In₀.₅Ga₀.₅As into amorphous Al₂O₃, as a mean over its interfaces, is 0.08 eV (2%) under the median of 2 laboratories' measurements. A 4×4 k-mesh moved r²SCAN's formation energies of seven defects by up to 0.03 eV (about 1%) in a stack on Si that is 12 Å wide, and a Si vacancy's by 0.18 eV (about 5%) in one of 11 Å. The search for forms had one round unless the method says two, and it can miss a lower one, above all in a glass. After one round, a harder search put some charge over 0.1 eV lower in r²SCAN in 18 of 70 random defects, by 0.55 eV on average (19% of those formation energies) and up to 1.3. After two, a third round did so in 8 of 50 others, by 0.47 eV on average (23% of those formation energies) and up to 1.0. A state with fewer than two unpaired electrons had our DFT code's light search for lower electronic states, and its standard one lowered none of 180 such states. In 139 defects, VASP's r²SCAN levels on the same structures differed by 0.02 eV on average (0.8% of the first layer's HSE06 gap). In 73 cases drawn at random, a wider search from another seed found a passivated form over 0.1 eV lower in r²SCAN for 21, by up to 3.44 eV (74% of its binding energy). In 69 cases, VASP's r²SCAN binding energy on the same structures differed by 0.03 eV on average (0.5%).", "notes": ["The stack was built round an H atom at this site, so a larger passivant may have less room than one that was there as the insulator grew.", "In each charge the search preferred forms in which the passivant stays as a cap on that atom. One with other bonds can be lower.", "In HSE06 the passivant isn't only a cap, as it also bonds to other atoms: in charge +1, As93; in charge 0 and −1, Al147. Such a charge's energies aren't those of one bond.", "At a level outside the gap of In₀.₅Ga₀.₅As, one of the two charges would in time give its carrier to those bands. It stays at the defect here, since this thin cell's gap is wider or its own atoms hold it.", "With the passivant: In charge 0 the atoms ended in different forms in HSE06 and r²SCAN, so part of their difference is one of structure.", "With the passivant: The defect may have further levels in its own layer's wider gap, since a charge whose orbital lies in the bands of In₀.₅Ga₀.₅As can't be kept on it here."], "conventions": "Edges, levels and orbitals count from each functional's own valence edge of In₀.₅Ga₀.₅As, where that layer comes nearest to the bare defect. A built-in field makes that edge vary with depth, which moves any energy that changes the charge. A binding energy is what it takes to remove the passivant, and a reaction energy is negative where passivation gives energy off. An energy at an edge or at mid-gap has the Fermi level there in In₀.₅Ga₀.₅As, and each defect in its lowest held charge. Atoms keep their numbers in the clean stack, added ones follow those, and z runs across the layers. Each near atom is at its periodic image nearest the defect, so a bond may cross the cell's edge. An IAO charge is an atom's charge in our DFT code's intrinsic atomic orbitals.", "band_edges_eV": {"HSE06": {"In₀.₅Ga₀.₅As": {"valence": 0.0, "conduction": 0.52}, "amorphous Al₂O₃": {"valence": -2.36, "conduction": 3.07}}, "HISS": {"In₀.₅Ga₀.₅As": {"valence": 0.0, "conduction": 0.84}, "amorphous Al₂O₃": {"valence": -2.87, "conduction": 3.64}}, "TASK": {"In₀.₅Ga₀.₅As": {"valence": 0.0, "conduction": 0.83}, "amorphous Al₂O₃": {"valence": -1.9, "conduction": 4.22}}, "r²SCAN": {"In₀.₅Ga₀.₅As": {"valence": 0.0, "conduction": 0.19}, "amorphous Al₂O₃": {"valence": -1.74, "conduction": 2.63}}, "G₀W₀ from HSE06, in the bulk crystal, on HSE06's scale, with no like correction to the defect's levels": {"known_error": "G₀W₀'s edges aren't shown to be better than the hybrids'. It has no vertex terms or vibrations, its gap of Si is 1.41 eV, or 26% over the 1.12 measured at room temperature, and a start from r²SCAN made seven crystals' gaps 6 to 15% narrower.", "In₀.₅Ga₀.₅As": {"valence": -0.53, "conduction": 0.14}}}, "binding_energy_eV": {"against a free O atom": {"with both in charge +1": {"HSE06": 4.58, "HISS": 4.62, "r²SCAN": 4.8}, "with both in charge 0": {"HSE06": 4.36, "HISS": 4.24, "r²SCAN": 4.4}, "with both in charge −1": {"HSE06": 5.49, "HISS": 5.54, "r²SCAN": 5.77}, "at the valence edge": {"HSE06": 4.58, "HISS": 4.62, "r²SCAN": 4.8}, "at mid-gap": {"HSE06": 4.58, "HISS": 4.62, "r²SCAN": 4.8}, "at the conduction edge": {"HSE06": 4.74, "HISS": 5.03, "r²SCAN": 4.86}}}, "reaction_energy_at_mid-gap_eV": {"exchanging atoms with O₂ molecules": {"HSE06": -1.87, "HISS": -2.09, "r²SCAN": -1.98}, "from H₂O, giving off H₂": {"HSE06": 0.75, "HISS": 0.67, "r²SCAN": 0.51}}, "effect on the gap of In₀.₅Ga₀.₅As": {"bare, it has the charge +1 across the gap, as a fixed charge or an ionised donor; with the passivant, it has a deep level in the gap": ["HSE06", "HISS", "r²SCAN"], "bare, it has a deep level in the gap; with the passivant, it has the charge −1 across the gap, as a fixed charge or an ionised acceptor": ["TASK"]}, "lowest_held_charges_as_the_Fermi_level_rises_through_that_gap": {"bare": {"HSE06": ["+1"], "HISS": ["+1"], "TASK": ["+1", "0"], "r²SCAN": ["+1"]}, "passivated": {"HSE06": ["+1", "−1"], "HISS": ["+1", "−1"], "TASK": ["−1"], "r²SCAN": ["+1", "−1"]}}, "charge_transition_levels_eV": {"bare": {"+1/0": {"HSE06": 0.85, "HISS": 1.01, "TASK": 0.64, "r²SCAN": 0.56}, "0/−1": {"HSE06": 0.95, "HISS": 1.18, "TASK": 0.98, "r²SCAN": 0.73}}, "passivated": {"+1/0, which are never the lowest together in HSE06": {"r²SCAN": 0.96}, "0/−1, which are never the lowest together in HSE06": {"HSE06": -0.18, "HISS": -0.13, "TASK": -0.31}}}, "agreement_of_the_functionals": {"spread_of_the_binding_energy_at_mid-gap": "0.22 eV, or 5% of HSE06's binding energy", "all_give_the_reaction_with_the_elements_one_sign": true}, "bare_at_mid-gap_in_HSE06": [{"charge": "+1", "net_spin_moment_mu_B": 0, "atoms": [{"atom": "Ga102", "bonds_angstrom": {"O108": 1.83, "As94": 2.405, "As93": 2.49}, "bond_angles_degrees": [114.0, 115.5, 127.2], "iao_charge_in_the_clean_stack": 0.43}], "largest_move_of_a_host_atom_angstrom": {"within 5 Å": 0.49, "beyond": 0.04}, "included_correction_for_periodic_images_eV": 0.05}], "passivated_in_HSE06": [{"charge": "+1", "net_spin_moment_mu_B": 0, "atoms": [{"atom": "O263", "bonds_angstrom": {"As93": 1.777, "Ga102": 1.793}, "bond_angles_degrees": [130.2], "iao_charge": -0.79}, {"atom": "Ga102", "bonds_angstrom": {"O263": 1.793, "O108": 1.812, "As94": 2.354}, "bond_angles_degrees": [114.1, 120.1, 125.7], "iao_charge": 0.89, "iao_charge_in_the_clean_stack": 0.43}, {"atom": "As93", "bonds_angstrom": {"O263": 1.777, "Ga88": 2.507, "In103": 2.594, "In85": 2.685}, "bond_angles_degrees": [99.2, 103.7, 110.0, 111.4, 114.4, 116.9], "iao_charge": 0.4, "iao_charge_in_the_clean_stack": -0.21}], "new_bonds_angstrom": {"As93–O263": 1.78, "Ga102–O263": 1.79}, "broken_bonds_angstrom": {"As93–Ga102": 3.24}, "largest_move_of_a_host_atom_angstrom": {"within 5 Å": 0.59, "beyond": 0.12}, "included_correction_for_periodic_images_eV": 0.05, "near_atoms_angstrom": {"O263": [-0.99, 0.55, -0.94], "Ga102": [-0.52, -1.18, -0.81], "O108": [-1.51, -2.13, 0.37], "O182": [-0.76, -0.36, 2.84], "O231": [2.11, -0.93, 2.19], "As94": [1.19, -2.04, -2.18], "As93": [-1.89, 1.4, -2.22], "Al241": [-1.33, -2.01, 2.19], "Al147": [0.96, 3.34], "O111": [3.21, 1.19, 1.16], "O256": [0.24, -2.96, 2.54], "Al145": [3.65, -0.47, 1.48], "O167": [-3.06, -1.27, 2.28], "In99": [2.99, 2.75, -0.3], "O155": [1.62, 1.47, 3.63], "O107": [4.12, -1.31, 0.0], "O109": [2.31, -3.41, 1.37], "Al202": [2.97, 2.08, 2.65], "In103": [-3.11, 3.16, -0.76], "Ga88": [-0.31, 2.77, -3.61], "In101": [-3.35, -3.14, -0.3], "In85": [-3.43, -0.29, -3.63]}}, {"charge": "0", "net_spin_moment_mu_B": 1, "atoms": [{"atom": "O263", "bonds_angstrom": {"Al147": 1.753, "Ga102": 1.791}, "bond_angles_degrees": [123.9], "iao_charge": -0.88}, {"atom": "Ga102", "bonds_angstrom": {"O263": 1.791, "O108": 1.909, "As94": 2.489, "As93": 2.605}, "bond_angles_degrees": [98.1, 102.4, 105.8, 114.1, 117.4, 117.7], "iao_charge": 0.75, "iao_charge_in_the_clean_stack": 0.43}, {"atom": "As94", "bonds_angstrom": {"Ga86": 2.467, "Ga102": 2.489, "In81": 2.656, "In97": 2.895}, "bond_angles_degrees": [91.5, 104.1, 112.5, 113.1, 116.5, 117.3], "iao_charge": -0.06, "iao_charge_in_the_clean_stack": -0.22}, {"atom": "In99", "bonds_angstrom": {"O105": 2.109, "O111": 2.154, "As89": 2.617, "As96": 2.775}, "bond_angles_degrees": [84.7, 92.8, 105.4, 108.0, 118.2, 144.2], "iao_charge": 0.91, "iao_charge_in_the_clean_stack": 0.95}, {"atom": "O184", "bonds_angstrom": {"Al202": 1.759, "Al207": 1.863, "Al143": 2.056}, "bond_angles_degrees": [87.2, 122.0, 131.7], "iao_charge": -0.89, "iao_charge_in_the_clean_stack": -0.9}, {"atom": "O109", "bonds_angstrom": {"Al246": 1.773, "In97": 1.953}, "bond_angles_degrees": [138.1], "iao_charge": -0.86, "iao_charge_in_the_clean_stack": -0.86}, {"atom": "Al188", "bonds_angstrom": {"O203": 1.765, "O231": 1.845, "O200": 1.852, "O159": 1.872, "O256": 1.923}, "iao_charge": 1.31, "iao_charge_in_the_clean_stack": 1.27}, {"atom": "Al147", "bonds_angstrom": {"O263": 1.753, "O182": 1.795, "O231": 1.827, "O155": 1.844}, "bond_angles_degrees": [99.4, 101.4, 102.7, 115.5, 118.1, 120.0], "iao_charge": 1.36, "iao_charge_in_the_clean_stack": 1.37}], "new_bonds_angstrom": {"Ga102–O263": 1.79, "Al143–O184": 2.06, "Al147–O263": 1.75}, "broken_bonds_angstrom": {"In99–O184": 2.67, "O109–Al188": 3.74, "Al147–O203": 3.04}, "largest_move_of_a_host_atom_angstrom": {"within 5 Å": 1.65, "beyond": 0.52}, "hirshfeld_spins": {"As94": 0.45, "O109": 0.11, "As78": 0.08}, "hyperfine_couplings_MHz": [{"atom": "As94", "isotope": "As-75", "isotropic": 46.1, "principal_values": [-126.5, -123.4, 388.4]}, {"atom": "In97", "isotope": "In-115", "isotropic": -169.8, "principal_values": [-188.2, -186.1, -135.0]}, {"atom": "In81", "isotope": "In-115", "isotropic": -132.8, "principal_values": [-152.3, -146.6, -99.5]}, {"atom": "O109", "isotope": "O-17", "isotropic": -55.7, "principal_values": [-93.2, -37.5, -36.3]}], "localised_orbitals": [{"eV": 0.21, "spin": "down", "filling": 0.0, "share_on_the_near_atoms": 0.53, "largest_shares": {"As94": 0.38, "O109": 0.1, "As78": 0.08, "In97": 0.06}}], "included_correction_for_periodic_images_eV": -0.04}, {"charge": "−1", "net_spin_moment_mu_B": 0, "atoms": [{"atom": "O263", "bonds_angstrom": {"Al147": 1.746, "Ga102": 1.797}, "bond_angles_degrees": [124.9], "iao_charge": -0.88}, {"atom": "Ga102", "bonds_angstrom": {"O263": 1.797, "O108": 1.929, "As94": 2.471, "As93": 2.601}, "bond_angles_degrees": [98.5, 103.1, 108.4, 113.5, 114.8, 117.6], "iao_charge": 0.74, "iao_charge_in_the_clean_stack": 0.43}, {"atom": "O109", "bonds_angstrom": {"Al246": 1.728, "In97": 1.964}, "bond_angles_degrees": [144.1], "iao_charge": -0.91, "iao_charge_in_the_clean_stack": -0.86}, {"atom": "Al188", "bonds_angstrom": {"O203": 1.77, "O231": 1.846, "O200": 1.85, "O159": 1.883, "O256": 1.911}, "iao_charge": 1.31, "iao_charge_in_the_clean_stack": 1.27}, {"atom": "Al147", "bonds_angstrom": {"O263": 1.746, "O182": 1.796, "O231": 1.827, "O155": 1.844}, "bond_angles_degrees": [99.9, 101.2, 103.8, 115.0, 117.4, 120.0], "iao_charge": 1.35, "iao_charge_in_the_clean_stack": 1.37}, {"atom": "O203", "bonds_angstrom": {"Al188": 1.77, "Al223": 1.843, "Al163": 1.875}, "bond_angles_degrees": [92.1, 97.1, 113.2], "iao_charge": -0.93, "iao_charge_in_the_clean_stack": -0.89}], "new_bonds_angstrom": {"Ga102–O263": 1.8, "Al143–O184": 2.17, "Al147–O263": 1.75}, "broken_bonds_angstrom": {"O109–Al188": 3.89, "Al147–O203": 3.04}, "largest_move_of_a_host_atom_angstrom": {"within 5 Å": 1.76, "beyond": 0.59}, "included_correction_for_periodic_images_eV": 0.05}], "higher_forms_with_the_passivant": {"charge 0": {"HSE06": [{"eV_higher": 0.15, "net_spin_moment_mu_B": 1, "new_bonds_angstrom": {"As93–O263": 1.77, "Ga102–O263": 1.86}, "broken_bonds_angstrom": {"As93–Ga102": 2.98}}]}, "charge −1": {"HSE06": [{"net_spin_moment_mu_B": 0, "new_bonds_angstrom": {"Ga102–O263": 1.79, "Al147–O263": 1.76}, "broken_bonds_angstrom": {"Al147–O203": 2.95}}], "r²SCAN": [{"eV_higher": 0.13, "net_spin_moment_mu_B": 0, "new_bonds_angstrom": {"Ga102–O263": 1.8, "Al147–O263": 1.76}, "broken_bonds_angstrom": {"Al147–O203": 2.94}}, {"eV_higher": 0.23, "net_spin_moment_mu_B": 0, "new_bonds_angstrom": {"In99–O263": 2.05, "Ga102–O263": 1.8, "Al143–O184": 1.82}, "broken_bonds_angstrom": {"In99–O105": 2.93, "In99–O184": 3.06, "O112–Al143": 3.02}}, {"eV_higher": 0.43, "net_spin_moment_mu_B": 0, "new_bonds_angstrom": {"Ga102–O263": 1.84, "In103–O263": 2.09}, "broken_bonds_angstrom": {"As92–In103": 3.9}}, {"net_spin_moment_mu_B": 0, "new_bonds_angstrom": {"In85–Ga102": 2.71, "As93–O263": 1.78, "Ga102–O263": 1.9}, "broken_bonds_angstrom": {"As74–In85": 3.07, "As93–Ga102": 2.92}}]}}, "run_times": ["r²SCAN relaxation in our DFT code, 6 runs (261 to 262 atoms): 158 to 300 s each on 16 vCPUs (AMD EPYC).", "search of the defect's forms with the learned potential PET-MAD, 3 runs (261 to 262 atoms): 201 to 481 s each on 16 vCPUs (AMD EPYC).", "r²SCAN single point with a search for lower states in our DFT code, 4 runs (261 to 262 atoms): 114 to 268 s each on 32 vCPUs (AMD EPYC).", "r²SCAN rough single points on the proposed forms in our DFT code, 5 runs (261 to 262 atoms): 92 to 233 s each on 16 vCPUs (AMD EPYC, AMD EPYC 9755, Intel Xeon).", "HSE06 relaxation in our DFT code, 4 runs (261 to 262 atoms): 266 to 471 s each on 32 vCPUs (AMD EPYC).", "HSE06 single point with a search for lower states in our DFT code, 4 runs (261 to 262 atoms): 55 to 105 s each on one H200.", "HSE06 relaxation in our DFT code (261 atoms): 43 s on one H200.", "HISS single point with a search for lower states in our DFT code, 3 runs (261 atoms): 72 to 185 s each on one H200.", "HISS single point with a search for lower states in our DFT code, 4 runs (262 atoms): 70 to 74 s each on one H100.", "TASK single point with a search for lower states in our DFT code, 4 runs (261 to 262 atoms): 114 to 194 s each on 32 vCPUs (AMD EPYC).", "r²SCAN relaxation in our DFT code, 19 runs (262 atoms): 14 to 29 s each on one H100.", "relaxations with a learned potential, and not DFT, 4 runs (262 atoms): 5 to 15 s each on one shared H100.", "r²SCAN single point with a search for lower states in our DFT code, 4 runs (262 atoms): 15 to 21 s each on one H100.", "HSE06 relaxation in our DFT code, 5 runs (262 atoms): 23 to 68 s each on one H100.", "HSE06 single point with a search for lower states in our DFT code, 3 runs (262 atoms): 56 to 61 s each on one H100.", "TASK single point with a search for lower states in our DFT code, 3 runs (262 atoms): 15 to 19 s each on one H100."]}